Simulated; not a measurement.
{"formula": "BaCuScTe2Se", "space_group": "Cmcm", "property": "point defect", "of": {"defect": "N on Te's site"}, "method": {"name": "HSE06 supercell at one k-point, with the atoms held where r²SCAN+rVV10 left them after a search in PBEsol, and corrected for its size", "program": "VASP 6.6.1, with our DFT code for the band gap and the permittivities, and pydefect 0.10.1 for the correction"}, "notes": ["Charges from +1 to −1 were calculated, in a supercell of 48 atoms whose images lie 9.6 Å apart. There, at one mean-value k-point, away from Γ, VASP relaxed eight defect structures with PBEsol, and then, with r²SCAN+rVV10, the best at each charge that the defect held. A relaxation stops, often at its first step in the second functional, once it is predicted to gain under 4 meV more in the first or 8 meV in the second, and that gain is counted. One that runs out of steps may have up to 50 meV left. The size correction (after Kumagai and Oba) uses a static permittivity of 15 to 25 by axis.", "Only the nearest neighbours are listed, so longer bonds may be left out.", "A shallow level's depth isn't the hybrid's own, since the model takes its mass and permittivity from the study in r²SCAN.", "The remaining notes are on the crystal's structure and ground state.", "r²SCAN+rVV10 puts Cu's and Ag's filled d levels too high, so such a compound's gap is typically 0.6 to 1.1 eV too narrow, and can close.", "With spin–orbit coupling a gap in r²SCAN+rVV10 is usually too narrow, so it needn't be nearer the real one than the gap without."], "caution": "Some of these results are doubtful; see the notes after them.", "structure": {"cell": {"a": 4.225, "b": 14.522, "c": 10.556}, "sites": [["Ba", "4c", 0, 0.2656, 0.25], ["Cu", "4c", 0, 0.5277, 0.25], ["Sc", "4a", 0, 0, 0], ["Te", "8f", 0, 0.3652, 0.5535], ["Se", "4c", 0, 0.9393, 0.25]], "relaxed_in": "r²SCAN+rVV10", "starting_structure": "a calculated one from the Open Quantum Materials Database"}, "values": {"host_band_gap_eV": 1.01, "stable_charges": [0, -1], "transition_levels": [{"charges": "0/-1", "above_valence_band_eV": 0.01, "below_conduction_band_eV": 1.0, "kind": "shallow acceptor"}]}, "ground_state": {"method": "r²SCAN+rVV10", "program": "our DFT code", "energy_above_hull_meV_per_atom": 4, "magnetic_order": "none"}, "notes_on_the_results": {"notes": ["VASP then ran HSE06 on two of the defect's structures and on the perfect cell, with the atoms held. Those are the states that were stable in r²SCAN or might become so, and the hybrid hasn't tested any other charge. The valence-band top is the perfect cell's highest level, moved by r²SCAN's step from its k-point to the true top, and the gap of 1.0 eV is HSE06's by our DFT code. These values leave out spin–orbit coupling, which narrows the ground state's gap by 0.14 eV.", "As the Fermi level rises through the gap, the defect's charge goes from 0 to −1. (0/−1) is shallow: no deeper state of its hole was found, and a hydrogen-like model with a calculated band mass of 0.4 free-electron masses binds it by roughly 0.015 eV. No positive state was found to be stable in the gap.", "Counting from the valence-band top, the study from r²SCAN+rVV10's energies, in the same gap, has (0/−1) shallow, about 0.015 eV from the valence-band top by a hydrogen-like model.", "At a charge of −1, it has 1 Cu at 1.98 Å, 2 Sc at 1.98 Å and 1 Ba at 3.69 Å, where Te had 1 Cu at 2.59 Å, 2 Sc at 2.93 Å and 3 Ba at 3.52 Å (of which 2 Ba are now 3.92 Å away), and lies 0.7 Å off the site.", "In HSE06 some of the charge is in a band at a charge of 0, so that state is left out.", "These further numbers aren't settled. A state at a charge of 0 isn't counted, since some of the charge is in a band. If it is counted, then by HSE06's own states, at 0 and −1, (0/−1) lies 0.13 eV inside the valence band. The energy of so spread a hole depends on the cell. At its one k-point, the perfect crystal's highest filled level lies 0.31 eV below the valence-band top, and the hole gains up to 0.10 eV by exchange with itself."], "on_the_method": {"known_error": "Only two deep acceptors' levels were checked, which were 0.06 and 0.13 eV deeper than measured."}}, "run_times": {"this_property": ["Our DFT code, r²SCAN single point, 2 runs (12 atoms): 16 s (48 k-points) and 30 s (144 k-points) on 4 vCPUs (AMD EPYC).", "Our DFT code, r²SCAN single point with band energies (12 atoms, 96 k-points, bands at 99 k-points): 16 s on 16 vCPUs (AMD EPYC).", "Our DFT code, r²SCAN single point with band energies (12 atoms, 96 k-points, bands at 8 k-points): 22 s on 4 vCPUs (AMD EPYC).", "Our DFT code, HSE06 single point with band energies (12 atoms, 81 k-points, bands at 1 k-point): 3.4 min on 16 vCPUs (AMD EPYC).", "Our DFT code, HSE06 single point (12 atoms, 81 k-points): 3.7 min on 16 vCPUs (AMD EPYC).", "Our DFT code, r²SCAN single point with band energies (12 atoms, 81 k-points, bands at 4 k-points): 14 s on 4 vCPUs (Intel Xeon).", "Our DFT code, r²SCAN DFPT Γ-point phonons, permittivity and Born charges with their ground state (12 atoms, 96 k-points, 324-point k-mesh for the density and further k-points of its own for the field's response): 3.1 min on 16 vCPUs (AMD EPYC).", "pydefect, finite-size charge corrections, 8 runs: 2 to 3 s each on 4 vCPUs (AMD EPYC), summing to 20 s.", "Its runs, timed or not, include those on the perfect crystal, and the semilocal search for the defect's structures."]}}